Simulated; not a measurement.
{"formula": "ZnWO4", "space_group": "P2/c", "property": "point defect", "of": {"defect": "interstitial H"}, "method": {"name": "r²SCAN supercell at one k-point, searched from several starting structures in PBEsol, corrected for its size, and set against HSE06's band edges", "program": "VASP 6.6.1, with our DFT code for the band edges and the permittivity, and pydefect 0.10.1 for the correction", "known_error": "This sort of defect wasn't checked systematically, but donors' levels deeper than 0.1 eV were 0.4 eV from measured ones on average, and anion vacancies' 0.6 eV; formation energies were 0.5 eV off for Schottky and Frenkel pairs, nearly all in halides, and a like calculation of neutral oxygen vacancies was 0.8 eV off."}, "notes": ["Charges from +1 to −1 were calculated, in a supercell of 96 atoms whose images lie 11.0 Å apart. There, at one mean-value k-point, away from Γ, VASP relaxed twelve defect structures with PBEsol, and then, with r²SCAN, the best at each charge that the defect held. A relaxation stops, often at its first step in the second functional, once it is predicted to gain under 4 meV more in the first or 8 meV in the second, and that gain is counted. One that runs out of steps may have up to 50 meV left. The size correction (after Kumagai and Oba) uses a static permittivity of 14 to 22 by axis.", "Only its likeliest places were calculated, so a lower one may have been missed. Only the nearest neighbours are listed, so longer bonds may be left out. In such a compound of W, HSE06's gap may be too wide as well as too narrow, and the levels' depths err with it. The edges' error also passes into the formation energies of charged states, and of those with a shallow or localised carrier.", "The remaining notes are on the crystal's structure and ground state.", "In a wide-gap oxide of Ti, V, Nb, Ta, Mo or W, the gap in r²SCAN is typically 0 to 15% below the measured edge of absorption, by our tests."], "caution": "The crystal's structure or ground state is in some doubt; see the notes after the results.", "structure": {"cell": {"a": 4.675, "b": 5.725, "c": 4.912, "beta": 90.56}, "sites": [["Zn", "2e", 0, 0.1795, 0.25], ["W", "2f", 0.5, 0.683, 0.25], ["O", "4g", 0.2438, 0.124, 0.5969], ["O", "4g", 0.2832, 0.394, 0.0635]], "relaxed_in": "r²SCAN", "starting_structure": "a measured one from the Crystallography Open Database"}, "values": {"host_band_gap_eV": 4.39, "stable_charges": [1, 0], "further_charges_may_be_stable": true, "transition_levels": [{"charges": "+1/0", "above_valence_band_eV": 3.92, "below_conduction_band_eV": 0.47, "kind": "electron localised at the defect"}], "formation_energy_with_fermi_level_at_valence_band_top_eV": {"+1": -2.45, "0": 1.47, "-1": 6.66}, "formation_energy_with_fermi_level_in_mid_gap_eV": -0.26, "growth_for_these_energies": {"favours_the_defect": "most", "chemical_potentials_from_elements_at_0_K_eV": {"H": -0.71}, "in_equilibrium_with": ["H₂ gas at 1000 K and 1 bar"]}, "unpaired_electrons": {"+1": 0, "0": 1}, "capture_of_a_carrier": {"charge_before": 0, "captures": "hole", "zero_phonon_line_eV": 3.92, "relaxation_energy_eV": 0.82, "mean_phonon_energy_meV": 81, "huang_rhys_factor": 10.1, "classical_barrier_to_nonradiative_capture_eV": 2.92, "emission_peak_if_radiative_eV": 3.1, "emission_width_at_300_K_eV": 0.64}}, "ground_state": {"method": "r²SCAN", "program": "our DFT code", "energy_above_hull_meV_per_atom": 0, "magnetic_order": "none"}, "notes_on_the_results": {"notes": ["Aligned by the mean electrostatic potential, HSE06's valence-band top lies 0.80 eV below r²SCAN's, and its conduction-band bottom 0.41 eV above r²SCAN's, whose gap is 3.18 eV with the supercell's settings. These values leave out spin–orbit coupling, which hardly changes the ground state's gap. Unless it is said below, a deep level stays put while those edges move, so its depth changes by that edge's shift.", "At the level (+1/0) the electron is localised on a single W (one with 6 O neighbours). Its energy is taken from the orbital that it fills, in the distorted cell with that orbital empty, since r²SCAN would spread it out, and moves with the conduction-band bottom from r²SCAN to HSE06. It isn't known whether the defect can turn negative, since no starting structure put a second electron into the first one's distortion.", "At a charge of +1, it has 1 O at 1.04 Å. At a charge of 0 the defect has the localised electron. 67% of its orbital is on one W, with 15% in all on two O nearby. The W's 6 bonds to O, of 1.78 to 2.12 Å, lengthen by between 0.00 and 0.10 Å.", "At a charge of 0 the defect can capture a hole from the valence-band top, which frees 3.92 eV. The atoms then move, by 2.2 amu^½ Å in mass-weighted distance, and give 0.82 eV to phonons, so the emission peaks at 3.10 eV. Of that relaxation, 0.26 eV is the correction for the cell's size, mostly for the ions' polarisation beyond it. The motion and its forces are only those within the cell. By the forces that set off that motion, the phonons' mean energy is 81 meV, and so the Huang–Rhys factor is 10. That makes the band 0.61 eV wide at half its height in the cold, and 0.64 eV at 300 K. The two states' parabolas cross 2.9 eV up, which is the classical barrier to capture without light. Any error in HSE06's gap passes into these energies. Stiff modes rule the phonons' mean energy, so the Huang–Rhys factor is a lower bound. The hole is taken from its band's edge, though by this method it first traps itself in this crystal, by 0.41 eV, which would lower the zero-phonon line by as much. In our tests in GaN, this method's emission peaks were 0.15 to 0.9 eV too low.", "H₂ is taken as no richer than at 1000 K and 1 bar, and all else is at 0 K. Steam and hydrogen's other gaseous compounds are counted only as solids at 0 K, so in a crystal that hydrogen reduces easily the true formation energy is higher. With the Fermi level less than 2.45 eV above the valence-band top its energy is below zero, so it would form until it had pushed the Fermi level back.", "The remaining notes are on the crystal's structure and ground state.", "Learned potentials relaxed some other structures of this formula and put them higher, and DFT didn't calculate them, so one may still be lower."]}, "run_times": {"this_property": ["Our DFT code, r²SCAN single point (12 atoms, 72 k-points): 9 s on 4 vCPUs (Intel Xeon Platinum 8259CL).", "Our DFT code, HSE06 single point with band energies (12 atoms, 48 k-points, bands at 5 k-points): 36 s on 16 vCPUs (AMD EPYC).", "Our DFT code, r²SCAN single point with band energies (12 atoms, 160 k-points, bands at 4 k-points): 10 s on 4 vCPUs (Intel Xeon 6975P-C).", "Our DFT code, r²SCAN DFPT Γ-point phonons, permittivity and Born charges with their ground state (12 atoms, 72 k-points, further k-points of its own for the field's response): 55 s on 4 vCPUs (Intel Xeon 6975P-C).", "pydefect, finite-size charge corrections, 19 runs: 2 to 4 s each on 4 vCPUs, summing to 47 s.", "Its runs, timed or not, include those on the perfect crystal, and any on an element, but not those behind its hull of competing phases."]}}